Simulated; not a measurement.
{"formula": "YMgCu2Ga2", "space_group": "P-3m1", "property": "electric field gradients and quadrupole couplings", "method": {"name": "r²SCAN", "program": "dft", "known_error": "In our tests on 74 crystals, 83 quadrupole couplings of various elements lay typically 10% from the measured ones, and within 25% four times in five, though small ones can be far off."}, "notes": ["The gradients are for atoms at rest. Vzz is the tensor's principal value of largest size. A coupling is the size of eQVzz/h, for the isotope's tabulated quadrupole moment Q (Stone, IAEA, INDC(NDS)-0833, 2021)."], "caution": "Some of these results are doubtful; see the notes after them.", "structure": {"cell": {"a": 4.213, "c": 6.773}, "sites": [["Y", "1a", 0, 0, 0], ["Mg", "1b", 0, 0, 0.5], ["Cu", "2d", "1/3", "2/3", 0.3051], ["Ga", "2d", "1/3", "2/3", 0.7195]], "relaxed_in": "r²SCAN", "starting_structure": "a calculated one from the Alexandria database"}, "values": {"sites": {"Y": {"Vzz_1e21_V_per_m2": -2.76, "asymmetry": 0.0}, "Mg": {"Vzz_1e21_V_per_m2": 0.01}, "Cu": {"Vzz_1e21_V_per_m2": 1.8, "asymmetry": 0.0, "Vzz_axis": "along c", "isotope": "63Cu", "quadrupole_coupling_size_MHz": 9.57, "highest_NQR_line_MHz": 4.79}, "Ga": {"Vzz_1e21_V_per_m2": 6.72, "asymmetry": 0.0, "isotope": "69Ga", "quadrupole_coupling_size_MHz": 27.8, "highest_NQR_line_MHz": 13.9}}}, "ground_state": {"method": "r²SCAN", "program": "dft", "energy_above_hull_meV_per_atom": 34, "magnetic_order": "none"}, "notes_on_the_results": {"notes": ["At Cu, a coarser mesh of k-points changes the gradient by 7%.", "By Löwdin's projections, Cu's d orbitals hold 9.72 electrons, and dxy + dx²−y² − (dxz + dyz)/2 − dz² is −0.03, with z along the axis of Vzz. These counts move charge from anions to cations, so they compare only between sites with like neighbours, and to about 0.03 electron. A positive imbalance makes Vzz more positive, but uneven p orbitals, which aren't counted, often outweigh it.", "At Y, Mg and Ga, a coarser mesh of k-points may change the gradient by up to a quarter, or by 0.04 × 10²¹ V/m² where it is small.", "At Mg the asymmetry comes out as 0.00, and 25Mg's coupling and highest NQR line as 0.059 and 0.018 MHz. Only Vzz is given as a value, and it shows only that the gradient is near zero, since in a metal so small a one may be mostly the k-mesh's noise."]}, "run_times": {"this_property": ["r²SCAN single point with electric field gradients (6 atoms, 4,356 k-points): 15 s on 16 vCPUs (AMD EPYC).", "r²SCAN single point with electric field gradients (6 atoms, 2,250 k-points): 28 s on 4 vCPUs (AMD EPYC).", "r²SCAN single point (6 atoms, 972 k-points): 20 s on 4 vCPUs (AMD EPYC).", "Together these used 7.2 vCPU-minutes."]}}